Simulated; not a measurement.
{"formula": "MgSiO3", "space_group": "P2_1/c", "property": "point defect", "of": {"defect": "O vacancy", "site": ["O", "4e", 0.3938, 0.2185, 0.5115]}, "method": {"name": "DD-RSH-CAM supercell at one k-point, with the atoms relaxed from where r²SCAN left them after a search in PBEsol, and corrected for its size, with r²SCAN's changes of energy in a larger supercell of 160 atoms", "program": "VASP 6.6.1, with our DFT code for the band gap and the permittivities, and pydefect 0.10.1 for the correction", "known_error": "Seven anion vacancies' levels were 0.2 eV from measured ones on average; those tests had no larger supercell and no relaxation in the hybrid."}, "notes": ["Only the nearest neighbours are listed, so longer bonds may be left out. An element's sites are numbered in the order in which the structure lists them.", "The remaining notes are on the crystal's structure and ground state.", "The gap in r²SCAN is typically 20 to 30% too narrow, by our tests."], "caution": "Some of these results are doubtful; see the notes after them.", "structure": {"cell": {"a": 9.375, "b": 8.81, "c": 5.166, "beta": 103.28}, "sites": [["Mg", "4e", 0.2441, 0.0127, 0.4573], ["Mg", "4e", 0.2489, 0.6536, 0.4652], ["Si", "4e", 0.0536, 0.1629, 0.825], ["Si", "4e", 0.4567, 0.159, 0.2527], ["O", "4e", 0.1057, 0.193, 0.1543], ["O", "4e", 0.1239, 0.6604, 0.7474], ["O", "4e", 0.1344, 0.0176, 0.7447], ["O", "4e", 0.3665, 0.6604, 0.1797], ["O", "4e", 0.3769, 0.5009, 0.6979], ["O", "4e", 0.3938, 0.2185, 0.5115]], "relaxed_in": "r²SCAN", "starting_structure": "a measured one from the Crystallography Open Database"}, "values": {"host_band_gap_eV": 9.31, "stable_charges": [2, 0, -1, -2], "further_charges_may_be_stable": true, "transition_levels": [{"charges": "+2/0", "above_valence_band_eV": 5.24, "below_conduction_band_eV": 4.07}, {"charges": "0/-1", "above_valence_band_eV": 8.42, "below_conduction_band_eV": 0.89}, {"charges": "-1/-2", "above_valence_band_eV": 8.63, "below_conduction_band_eV": 0.69}], "capture_of_a_carrier": {"charge_before": -1, "captures": "hole", "zero_phonon_line_eV": 8.42, "relaxation_energy_eV": 1.86, "mean_phonon_energy_meV": 74, "huang_rhys_factor": 25.1, "classical_barrier_to_nonradiative_capture_eV": 5.81, "emission_peak_if_radiative_eV": 6.57, "emission_width_at_300_K_eV": 0.92}}, "ground_state": {"method": "r²SCAN", "program": "our DFT code", "energy_above_hull_meV_per_atom": 0, "magnetic_order": "none"}, "notes_on_the_results": {"notes": ["Charges from +2 to −2 were calculated, in a supercell of 80 atoms whose images lie 9.6 Å apart. There, at one mean-value k-point, away from Γ, VASP relaxed 30 defect structures with PBEsol, and then, with r²SCAN, the best at each charge that the defect held. A relaxation stops, often at its first step in the second functional, once it is predicted to gain under 4 meV more in the first or 8 meV in the second, and that gain is counted. One that runs out of steps may have up to 50 meV left. The size correction (after Kumagai and Oba) uses a static permittivity of 6.0 to 7.5 by axis. Each of three sites of O had its own search through the charges. The numbers here are for the site O6, on which the defect costs least in r²SCAN, to within 0.1 eV, in mid-gap. Of the six sites that O has, only three were calculated.", "VASP then relaxed the perfect cell and five of the defect's structures in DD-RSH-CAM, on the same lattice. The perfect cell's atoms moved by up to 0.10 Å, which gained 0.49 eV, and the defect's structures were given the same moves beforehand. The valence-band top is the perfect cell's highest level, moved by r²SCAN's step from its k-point to the true top. The gap of 9.31 eV is DD-RSH-CAM's by our DFT code on r²SCAN's structure, plus the 0.14 eV by which relaxing widened it at the cell's k-point. DD-RSH-CAM's share of exact exchange falls from 100% at short range to 37% at long range, which is the inverse of the crystal's electronic permittivity, and is half way between at 0.3 Å.", "With r²SCAN, VASP also relaxed the states that are stable or nearly so in a larger supercell, of 160 atoms whose images lie 12.3 Å apart, and corrected them likewise. That changed their energies by +0.30 eV at +2, −0.01 eV at +1, −0.06 eV at 0, −0.01 eV at −1 and −0.06 eV at −2. DD-RSH-CAM wasn't run in that cell, and its energies at those charges are given the same changes. A still larger cell might move a level by up to as much again, either way.", "As the Fermi level rises through the gap, the defect's charge goes from +2 to 0, then −1, then −2. (+2/0) lies 5.24 eV above the valence-band top and 4.07 eV below the conduction-band bottom. It takes more than one electron at once (negative U), and there the charge +1 lies 1.73 eV higher. (0/−1) lies 8.42 eV above the valence-band top and 0.89 eV below the conduction-band bottom. (−1/−2) lies 8.63 eV above the valence-band top and 0.69 eV below the conduction-band bottom.", "Counting from the valence-band top, the study from r²SCAN's energies, in HSE06's gap of 6.7 eV, has (+2/0) at 3.15 eV; (0/−1) at 6.61 eV. That puts (+2/0) 3.57 eV and (0/−1) 0.12 eV below HSE06's conduction-band bottom.", "At a charge of +2, one Si atom nearby moves 1.0 Å away from the site, and then has 4 O at 1.57 to 1.73 Å, while one other Si atom moves 1.0 Å away from the site. At a charge of 0, its 2 nearest Si (at first 1.64 Å away) move about 0.2 Å inwards. At a charge of −1, with one unpaired electron and 65% of the atoms' spin on two Si and one O, its 2 nearest Si (at first 1.64 Å away) move about 0.3 Å inwards. At a charge of −2, its 2 nearest Si (at first 1.64 Å away) move by 0.2 to 0.5 Å inwards.", "The defect's own relaxation in DD-RSH-CAM gained 0.21 eV at +2, 0.03 eV at +1, 0.04 eV at 0, 0.06 eV at −1 and 0.16 eV at −2.", "At a charge of −1 the defect can capture a hole from the valence-band top, which frees 8.42 eV. The atoms then move, by 3.0 amu^½ Å in mass-weighted distance, and give 1.86 eV to phonons, so the emission peaks at 6.57 eV. Of that relaxation, 0.47 eV is the correction for the cell's size, mostly for the ions' polarisation beyond it. The motion and its forces are only those within the cell. By the forces that set off that motion, the phonons' mean energy is 74 meV, and so the Huang–Rhys factor is 25. That makes the band 0.87 eV wide at half its height in the cold, and 0.92 eV at 300 K. The two states' parabolas cross 5.8 eV up, which is the classical barrier to capture without light. Any error in DD-RSH-CAM's gap passes into these energies. Stiff modes rule the phonons' mean energy, so the Huang–Rhys factor is a lower bound. This hybrid's light wasn't checked against measurement.", "The levels on the other sites are only for information, and are from r²SCAN's energies in the first supercell, counted from HSE06's valence-band top. On O3 it costs 0.17 eV more in mid-gap, and has (+2/0) at 2.96 eV; (0/−2) at 6.32 eV. On O4 it costs 0.49 eV more in mid-gap, and has (+2/+1) at 2.82 eV; (+1/0) at 2.93 eV. Another site is within 0.1 eV of the cheapest somewhere in the gap, and its donor and deepest levels may differ from the reported site's by over 0.25 eV, so the real crystal may have both sites' levels.", "The charge −1 is stable by only 0.11 eV, which is within this method's error, so it may not be stable at all. In the study in r²SCAN, the last electron at a charge of −1 and −2 is bound hardly more deeply, if at all, than one that traps itself in the perfect crystal, which gains 0.41 eV with its self-interaction avoided. So it may belong or pass to the host, and those charges may not be stable. In our tests on nine oxides of Zn, Cd or main-group metals, DD-RSH-CAM's gap was always wider than the measured one, by 0.7 eV on average. So this gap may be too wide, and levels may lie nearer one edge or both than is given."]}, "run_times": {"this_property": ["Our DFT code, r²SCAN DFPT permittivity and Born charges with their ground state (40 atoms, 24 k-points, further k-points of its own for the field's response): 18 s on 16 vCPUs (AMD EPYC).", "Our DFT code, RPA@r²SCAN dielectric matrix at one q-point with its ground state (40 atoms, 2 k-points, 1,732 empty bands, 150 eV screening cutoff): 1.9 min on 16 vCPUs (Intel Xeon).", "Our DFT code, DD-RSH-CAM single point (40 atoms, 16 k-points): 2.8 min on 16 vCPUs (Intel Xeon).", "Our DFT code, DD-RSH-CAM's screened stand-in single point with band energies (40 atoms, 16 k-points, bands at 4 k-points): 5.3 min on 16 vCPUs (Intel Xeon).", "Our DFT code, r²SCAN single point (40 atoms, 24 k-points): 24 s on 4 vCPUs (Intel Xeon 6975P-C).", "Our DFT code, HSE06 single point with band energies (40 atoms, 16 k-points, bands at 4 k-points): 3.5 min on 16 vCPUs (AMD EPYC).", "Our DFT code, r²SCAN single point with band energies (40 atoms, 54 k-points, bands at 4 k-points): 43 s on 4 vCPUs (AMD EPYC 7R13).", "Our DFT code, r²SCAN DFPT Γ-point phonons, permittivity and Born charges with their ground state (40 atoms, 24 k-points, further k-points of its own for the field's response): 2.1 min on 16 vCPUs (AMD EPYC).", "pydefect, finite-size charge corrections, 41 runs: 2 to 3 s each on 4 vCPUs (AMD EPYC), summing to 89 s.", "Its runs, timed or not, include those on the perfect crystal, and the semilocal search for the defect's structures."]}}